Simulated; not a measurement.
{"formula": "V3SiB4", "space_group": "Pmmm", "property": "plasma frequency and Fermi velocity", "method": {"name": "r²SCAN", "program": "The DFT code and BoltzTraP2 26.3.1", "known_error": "In our tests on 28 metals, its plasma frequencies missed the measured ones by 13% in the median and were mostly too high, most of all in the magnets Fe and FeSn, at 1.7 and 2.6 times the measured."}, "notes": ["BoltzTraP2 interpolated the bands from 604 irreducible k-points. The sums over the Fermi surface are at 300 K, without spin–orbit coupling. The plasma frequency is Drude's, unscreened. All electrons are taken to have one mean free path λ, which isn't calculated. Correlations that make electrons heavier are left out.", "These are the figures of the magnetic order that is given, and can change much with that order."], "caution": "The crystal's structure or ground state is in some doubt; see the notes after the results.", "values": {"plasma_frequency_eV": 3.28, "rms_fermi_velocity_1e5_m_per_s": 2.96, "resistivity_times_mean_free_path_1e-16_ohm_m2": 14.9, "lowest_plasma_frequency_eV": 2.43, "highest_plasma_frequency_eV": 4.04, "resistivity_times_mean_free_path_along_best_axis_1e-16_ohm_m2": 10.2, "resistivity_times_mean_free_path_along_worst_axis_1e-16_ohm_m2": 24.6}, "structure": {"cell": {"a": 2.967, "b": 3.051, "c": 7.805}, "sites": [["V", "1a", 0, 0, 0], ["V", "2s", 0.5, 0, 0.3154], ["Si", "1g", 0, 0.5, 0.5], ["B", "2r", 0, 0.5, 0.2267], ["B", "2t", 0.5, 0.5, 0.1114]], "relaxed_in": "r²SCAN", "starting_structure": "a calculated one from the Open Quantum Materials Database"}, "ground_state": {"method": "r²SCAN", "program": "dft", "energy_above_hull_meV_per_atom": 90, "magnetic_order": "antiferromagnetic", "kind_of_order_is_decided_in_this_method": false}, "notes_on_the_results": {"notes": ["The plasma frequency is 4.04 eV along b, 3.17 along a and 2.43 along c, with a root mean square of 3.28. On their own k-mesh, these sums have 0.42 states per eV and atom at the Fermi level.", "The resistivity times λ is 10.2 × 10⁻¹⁶ Ω m² along b, 16.0 along a and 24.6 along c, with a harmonic mean of 14.9.", "The remaining notes are on the crystal's structure and ground state.", "The magnetic order is undecided, since the lowest states are too close to rank with confidence. Only some starts reach its moments, and DFT often gives such a metal moments that the real one lacks, so this one's may not be real."]}, "run_times": {"this_property": ["r²SCAN single point with band energies, 5 runs (16 atoms, 648 k-points, spin-polarised): from 14 s (bands at 320 k-points) to 40 s (bands at 604 k-points) on 16 vCPUs, summing to 2.4 min.", "BoltzTraP2, band interpolation and Boltzmann transport, 3 runs (16 atoms, 16 bands): from 5 s (103 irreducible k-points) to 6 s (604 irreducible k-points) on 4 vCPUs (Intel Xeon), summing to 16 s.", "Together these used 39 vCPU-minutes."]}}